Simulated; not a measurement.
{"formula": "CuCrTe4", "space_group": "P2/m", "property": "relaxed structure and formation energy", "method": {"name": "r²SCAN+rVV10", "program": "dft"}, "notes": ["A learned potential took the relaxation's first steps, and DFT finished it. No distortion of lower symmetry was looked for, except any that an order of spins or orbitals brings, so the crystal may be unstable against one.", "The values with spin–orbit coupling rest on a further run, with no atom moved and the spins started along c. All the others leave it out.", "The hull is built from a list of measured and predicted phases of these elements, in the same method. Most of those were relaxed by a learned potential and then loosely by DFT, which in a few left the potential's cell as it was.", "In our tests the cohesive energies of 22 transition metals missed by 0.4 eV per atom on average, and a compound carries its elements' errors in proportion.", "The states at the Fermi level are averaged over about 0.1 eV.", "A label such as Te1 counts that element's sites, in the structure's order.", "The formation energy is relative to fcc Cu, antiferromagnetic bcc Cr and trigonal Te.", "Our list of phases has no other structure of this formula, so none was compared.", "r²SCAN+rVV10 can give a metal moments that are too large, or that the real one lacks, and can choose the wrong order."], "values": {"formation_energy_eV_per_atom": -0.214, "energy_above_hull_meV_per_atom": 25, "cohesive_energy_eV_per_atom": 3.2, "band_gap_eV": 0.0, "states_at_fermi_level_per_eV_per_atom": 0.26, "unenhanced_sommerfeld_coefficient_mJ_per_K2_per_mol_of_atoms": 0.62, "density_g_per_cm3": 6.62, "volume_Å3_per_atom": 26.15, "magnetic_order": "antiferromagnetic", "kind_of_order_is_decided_in_this_method": true, "net_moment_μB_per_formula_unit": 0.0, "formation_energy_with_spin_orbit_eV_per_atom": -0.211, "band_gap_with_spin_orbit_eV": 0.0, "states_at_fermi_level_with_spin_orbit_per_eV_per_atom": 0.28, "dimensions_of_bonding": 3, "is_polar": false, "nearest_neighbours_Å": {"Cu–Te": 2.56, "Cr–Te": 2.71}, "neighbours": {"Cu": "6 Te (4 at 2.56 and 2 at 3.11 Å) [CuTe₆ octahedron, uneven bonds, angles 79 to 101°]", "Cr": "6 Te (2 at 2.71 and 4 at 2.74 Å) [CrTe₆ octahedron]", "Te1": "2 Cr at 2.74 Å, 1 Te at 2.86 Å and 1 Cu at 3.11 Å", "Te2": "2 Cu at 2.56 Å and 1 Cr at 2.71 Å"}, "shortest_distances_of_other_pairs_Å": {"Cu–Cu": 3.95, "Cr–Cr": 3.95}, "lowest_mixture_of_other_formulas": [{"formula": "CuCr2Te4", "space_group": "Fd-3m", "share_of_atoms": 0.583, "formation_energy_eV_per_atom": -0.391, "structure_is_from": "the Materials Project"}, {"formula": "Te", "share_of_atoms": 0.25}, {"formula": "CuTe", "space_group": "Pmmn", "share_of_atoms": 0.167, "formation_energy_eV_per_atom": -0.069, "structure_is_from": "the Materials Project"}], "energy_above_that_mixture_meV_per_atom": 25}, "structure": {"cell": {"a": 5.566, "b": 3.954, "c": 7.132, "beta": 91.08}, "sites": [["Cu", "1a", 0, 0, 0], ["Cr", "1f", 0, 0.5, 0.5], ["Te", "2m", 0.297, 0, 0.374], ["Te", "2n", 0.2122, 0.5, 0.8454]], "relaxed_in": "r²SCAN+rVV10", "before_relaxation": {"source": "a guess, made by putting other elements into another crystal's structure, and relaxing or resizing it with learned potentials", "space_group": "P2/m", "cell": {"a": 5.591, "b": 3.967, "c": 7.206, "beta": 90.1}, "sites": [["Cu", "1a", 0, 0, 0], ["Cr", "1f", 0, 0.5, 0.5], ["Te", "2m", 0.2979, 0, 0.3763], ["Te", "2n", 0.2072, 0.5, 0.8442]]}}, "notes_on_the_results": {"notes": ["Through its 6 Te, Cu shares edges with 2 Cu and 4 Cr. Through its 6 Te, Cr shares edges with 4 Cu and 2 Cr.", "The relaxed crystal is itself among the listed phases, one built by analogy with a form of AuCrTe₄.", "It has no gap, as the valence and conduction bands overlap, by at least 0.57 eV.", "With spin–orbit coupling it has no gap, as the valence and conduction bands overlap by at least 0.51 eV. Without it there is none, as they overlap by at least 0.57 eV. The two overlaps come from different k-points, so a change in them needn't all be the coupling's."], "on_the_method": {"known_error": "On compounds with a large volume per atom in our tests, it missed measured formation enthalpies by 0.06 eV per atom and volumes by 1.7% on average. Its competing phases and elements may have used any of our builds. Put on one zero, their energies agreed within 0.13 meV per atom in nine of ten, but about one magnetic run in fifty ended in another state."}}, "run_times": {"relaxation_and_ground_state": ["The learned potential PET-OMat, first guess at the structure, which DFT may not use (6 atoms): 11 s on 4 vCPUs (AMD EPYC).", "r²SCAN+rVV10 single point (6 atoms, 60 k-points, spin-polarised): 14 s on 4 vCPUs (Intel Xeon).", "r²SCAN+rVV10 single point, 17 runs (spin-polarised): from 8 s (6 atoms, 300 k-points, light settings) to 32 s (24 atoms, 80 k-points, light settings) on 16 vCPUs (AMD EPYC), summing to 4.3 min.", "r²SCAN+rVV10 relaxation, 3 runs (spin-polarised): from 15 s (6 atoms, 240 k-points, 6 steps) to 52 s (12 atoms, 320 k-points, 6 steps) on 16 vCPUs (AMD EPYC), summing to 99 s.", "r²SCAN+rVV10 single point with band energies, 3 runs (12 atoms, 320 k-points, spin-polarised): from 32 s (bands at 11 k-points) to 48 s (bands at 214 k-points) on 16 vCPUs (AMD EPYC), summing to 2.0 min.", "r²SCAN+rVV10 single point with density of states (12 atoms, 70 k-points, 560-point k-mesh for the density of states, spin-polarised): 22 s on 16 vCPUs (AMD EPYC).", "r²SCAN+rVV10+SOC single point with density of states (12 atoms, 70 k-points, 560-point k-mesh for the density of states): 86 s on 16 vCPUs (AMD EPYC).", "r²SCAN+rVV10+SOC single point with band energies (12 atoms, 70 k-points, bands at 14 k-points): 31 s on 16 vCPUs (AMD EPYC).", "Together these used 2.8 vCPU-hours."]}}